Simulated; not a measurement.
{"formula": "Fe2PdPt3", "space_group": "Fddd", "property": "magnetic moments under pressure", "method": {"name": "r²SCAN, from cells of slightly less and more volume with the shape and atoms relaxed, at 0 K", "program": "dft", "known_error": "In our tests of r²SCAN on three strongly magnetic metals, the net moment's fall with pressure was within 12% of the measured one in two of them, but three times too small in YFe₂, and in 29 crystals whose d ln m/d ln V was 1 or more, another meta-GGA found no magnetic order in half, and typically differed by a factor of two in the rest."}, "notes": ["The values leave out spin–orbit coupling.", "The remaining notes are on the crystal's structure and ground state.", "r²SCAN puts the magnetic metals Cr, Fe and Co too low in energy beside many of their compounds, so one that has been made can seem unstable, most of all where that element is among its competing phases.", "r²SCAN can give a metal moments that are too large, or that the real one lacks, and can choose the wrong order."], "structure": {"origin_choice": 2, "cell": {"a": 5.411, "b": 7.813, "c": 16.358}, "sites": [["Fe", "16g", 0.125, 0.125, 0.4544], ["Pd", "8a", 0.125, 0.125, 0.125], ["Pt", "8b", 0.125, 0.125, 0.625], ["Pt", "16g", 0.125, 0.125, 0.2902]], "relaxed_in": "r²SCAN", "starting_structure": "a calculated one from the Alexandria database"}, "values": {"log_moment_slope_with_log_volume": 0.28, "hydrostatic_bulk_modulus_GPa": 217}, "ground_state": {"method": "r²SCAN", "program": "dft", "energy_above_hull_meV_per_atom": 41, "magnetic_order": "ferromagnetic"}, "notes_on_the_results": {"notes": ["With 2% less and more volume (steps of 0.02 in ln V), and the shape and atoms relaxed, in the same magnetic order, the pressure changes by +4.58 and −4.12 GPa, which is a bulk modulus of 217 GPa. Each 1% of volume changes a by 0.31%, b by 0.33% and c by 0.35%.", "The integral of the spin density's size, which is 1.45 μB per atom, changes by −0.57% when squeezed and by +0.54% when stretched, so d ln m/d ln V is 0.28. The net moment changes by −0.037 and +0.035 μB per formula unit."]}, "run_times": {"this_property": ["r²SCAN relaxation in a fixed cell, 8 runs (12 atoms, 504 k-points, spin-polarised): from 32 s (1 step) to 86 s (4 steps) on 16 vCPUs (Intel Xeon), summing to 7.8 min."]}}